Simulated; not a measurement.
{"material": "amorphous Fe₈₀P₁₃C₇", "nominal_atomic_percent": {"C": 7.0, "Fe": 80.0, "P": 13.0}, "how_its_cells_were_made": "The learned potential PET-OMat-S 1.0 cooled 4 melts of about 100 atoms (starting temperature 2400 to 2600 K) at 65 to 73 K/ps, with its pressure corrected to DFT's, to 45% of their starting temperature, and then to 300 K in a few ps. VASP, in r²SCAN at one k-point, with collinear spin from a ferromagnetic start, then relaxed each glass's atoms and volume at 0 K. So fast a quench leaves more disorder than a real glass has, and the composition may really crystallise or unmix.", "cell": "Number 4 of 4. One cell's values scatter about the glass's.", "atoms_in_the_cell": {"C": 7, "Fe": 78, "P": 12}, "structure": {"method": "A learned potential's quench, relaxed in r²SCAN by VASP.", "cubic_cell_side_angstrom": 10.383, "positions_angstrom": {"C": [[4.46, 3.07, 4.43], [1.43, 2.87, 5.99], [6.52, 5.52, 2.56], [6.42, 8.0, 4.69], [5.42, 3.89, 9.56], [1.39, 3.42, 1.75], [1.78, 4.73, 8.31]], "Fe": [[8.8, 5.95, 5.36], [3.88, 10.04, 4.52], [5.61, 1.54, 4.97], [8.66, 4.4, 7.82], [10.24, 7.31, 0.58], [6.54, 7.61, 2.73], [7.27, 3.01, 9.53], [2.21, 6.62, 1.13], [2.37, 1.85, 1.45], [8.78, 0.83, 0.27], [4.33, 8.5, 2.18], [7.51, 3.53, 5.03], [0.53, 3.32, 7.88], [4.58, 7.69, 4.63], [10.08, 9.35, 9.51], [4.46, 3.14, 0.75], [6.41, 1.69, 1.2], [0.14, 7.76, 5.42], [8.46, 5.45, 10.15], [3.65, 3.94, 8.53], [1.37, 3.24, 3.78], [5.32, 9.59, 8.62], [1.85, 3.82, 10.21], [0.16, 4.92, 1.49], [2.4, 1.86, 7.55], [1.95, 9.8, 5.98], [3.91, 8.48, 7.0], [6.45, 4.61, 0.83], [6.21, 9.97, 3.35], [8.59, 8.63, 1.88], [10.19, 3.91, 5.61], [3.05, 2.06, 5.22], [10.11, 9.82, 4.09], [9.31, 9.56, 6.61], [8.31, 3.3, 1.72], [2.72, 6.39, 8.41], [2.75, 10.03, 8.78], [0.02, 2.03, 1.72], [5.03, 1.98, 8.84], [4.25, 1.69, 2.93], [4.72, 6.06, 2.25], [4.29, 0.63, 6.83], [2.4, 4.43, 6.41], [8.0, 0.58, 5.05], [3.81, 4.89, 4.5], [6.34, 5.28, 8.65], [6.15, 9.58, 5.95], [1.05, 8.14, 7.65], [1.07, 5.63, 4.33], [8.86, 7.17, 7.65], [0.48, 5.83, 6.94], [9.65, 3.31, 10.0], [5.65, 3.76, 3.05], [6.56, 9.48, 0.79], [0.38, 5.67, 9.38], [8.35, 6.07, 2.23], [8.26, 8.37, 4.59], [0.77, 1.33, 9.78], [6.57, 7.33, 6.64], [6.79, 1.29, 7.16], [8.48, 0.46, 2.55], [10.33, 7.35, 3.01], [9.43, 2.22, 3.96], [3.94, 8.08, 10.27], [2.47, 7.03, 5.76], [6.29, 7.1, 0.4], [2.92, 4.51, 2.12], [6.43, 5.95, 4.47], [4.46, 0.28, 0.52], [0.46, 9.89, 1.58], [4.5, 5.83, 6.69], [4.93, 3.35, 6.43], [7.77, 9.34, 8.43], [9.06, 1.36, 8.36], [1.58, 0.85, 3.7], [1.91, 8.65, 3.65], [0.36, 1.33, 5.82], [4.22, 5.52, 10.27]], "P": [[6.76, 5.01, 6.49], [3.03, 1.77, 9.76], [9.48, 4.56, 3.57], [7.08, 1.97, 3.35], [2.92, 10.2, 2.24], [1.69, 8.08, 9.83], [2.89, 6.67, 3.36], [5.12, 7.17, 8.56], [6.8, 0.74, 9.46], [8.3, 7.82, 10.02], [0.67, 0.17, 7.79], [8.78, 2.34, 6.4]]}}, "density": {"method": "The volume that VASP's r²SCAN gave after the learned potential's quench.", "known_error": "Against 31 measured amorphous metals it was 3% high on average, and its root-mean-square error in a change was 9%.", "g_per_cm3": 7.14}}